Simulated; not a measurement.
{"material": "amorphous Ti₀.₈Al₀.₂O₁.₉ on 4H-SiC", "family": "amorphous insulators on GaN and silicon carbide", "design": {"channel": "4H-SiC", "host": "Ti", "guest": "Al", "share": 0.2, "nitrogen": 0}, "what": "one cell of amorphous Ti₀.₈Al₀.₂O₁.₉", "formula": "Al8Ti32O76", "method": "Quenched from the melt with the learned potential PET-MAD, which also gave the vibrations, and relaxed with its cell in r²SCAN (our DFT code). The gap with vibrations is from one snapshot, so its difference from the gap at rest is noisy. A gap is at Γ. It passes over one filled level for every 20 anions, and up to as many empty ones that are spread over fewer than ten atoms. The number of empty levels that are passed over is 2 in r²SCAN, 0 in HSE06, and in dielectric-dependent PBE0 0 at rest and 1 in the snapshot. So those four gaps may not all end on the same level. With no empty level passed over in each, and the same filled ones, the gaps would be 3.41, 4.63, 5.49 and 5.19 eV. Our DFT code is version 0.2.0, and VASP is version 6.6.1, in our patched build r10. PET-MAD gives forces in two ways, as the gradient of its energy and by a quicker direct prediction, which needn't agree with it. This cell was quenched with the gradient, and the glasses in the method's own check against measurements with the direct forces. The optical permittivity is from r²SCAN in VASP.", "check_against_measurements": {"summary": "Barriers for holes were compared with 18 photoemission values from three groups, mostly of simple oxides on GaN. A change of insulator within one group's values was 0.63 eV off, against 1.03 eV for predicting no change, but among the metal oxides alone it was hardly better than predicting no change. Barriers for electrons failed the same check (1.6 eV off, no better than no change), and oxynitrides, the interface's own dipole and the other properties are unchecked.", "properties": {"barrier for holes": {"bar": "missed, with an error in a change of 0.63 eV, where 0.5 was allowed and predicting no change gives 1.03", "least_change_taken_as_resolved": "0.65 eV"}}, "failed": {"barrier for electrons": "an error in a change of 1.63 eV, against a bar of 0.50 and 1.60 for predicting no change"}}, "known_limit": "Against 12 measured cases on GaN and SiC, ten of this method's conduction edges were within about 0.8 eV, as often high as low. MgO's was about 3 eV too low, and that of an oxide of Al and Ti 1.5 eV too high. So a change in the barrier for electrons between insulators was no better than predicting none.", "caveats": ["By our own rule, a cell is partly crystallised if its cations' strongest Bragg peak is over half a perfect crystal's. Glassy ones have 0.15 to 0.4 of it, and some lie between.", "The hybrid's gaps of these glasses can miss those of real films by about 2 eV either way. Silica's is 9.9 eV against a measured 8.9 (Afanas'ev and Stesmans, 2000), and MgO's barriers on GaN are 2.3 eV for holes and 0.1 for electrons, against a measured 1.2 and 2.8 (Supardan and colleagues, 2019)."], "quench_ps": 13.8, "partly_crystallised": false, "density_g_cm3": 2.978, "optical_permittivity_zz": 3.869, "gap_ev": {"r2scan": 3.533, "hse06": 4.634, "dielectric_dependent_pbe0": 5.486, "dielectric_dependent_pbe0_with_vibrations": 5.39}, "cations": {"Al": {"anions_around": 4.25, "median_bond_angstrom": 1.767}, "Ti": {"anions_around": 4.906, "median_bond_angstrom": 1.886}}, "largest_force_left_ev_angstrom": 0.03, "structure_from_learned_potential": {"lattice_angstrom": [[11.839, 0.0, 0.0], [0.0, 11.839, 0.0], [0.0, 0.0, 11.839]], "sites_fractional": [["O", 0.5901, 0.2487, 0.4997], ["O", 0.7796, 0.4928, 0.8318], ["O", 0.3203, 0.3696, 0.2464], ["O", 0.9487, 0.245, 0.3783], ["Ti", 0.3467, 0.8974, 0.666], ["O", 0.4519, 0.642, 0.5288], ["O", 0.4798, 0.8551, 0.6209], ["Ti", 0.629, 0.0369, 0.1847], ["Ti", 0.7692, 0.341, 0.8338], ["Ti", 0.9897, 0.893, 0.2604], ["O", 0.7389, 0.7049, 0.8801], ["Al", 0.4354, 0.2648, 0.9795], ["Ti", 0.8563, 0.1615, 0.2696], ["O", 0.6166, 0.9273, 0.8471], ["Ti", 0.7482, 0.8517, 0.8435], ["O", 0.7114, 0.1747, 0.174], ["Ti", 0.1036, 0.6282, 0.8883], ["Ti", 0.8105, 0.595, 0.9576], ["Ti", 0.0475, 0.2357, 0.7763], ["Ti", 0.1192, 0.4375, 0.5508], ["O", 0.1902, 0.895, 0.6063], ["O", 0.4326, 0.2365, 0.6716], ["O", 0.0243, 0.2789, 0.9155], ["O", 0.7516, 0.1102, 0.6224], ["Ti", 0.3438, 0.5858, 0.612], ["Ti", 0.8705, 0.0363, 0.6679], ["O", 0.0971, 0.7569, 0.9763], ["O", 0.4113, 0.3492, 0.8566], ["O", 0.8053, 0.3096, 0.9826], ["O", 0.8607, 0.8922, 0.934], ["O", 0.7053, 0.9096, 0.2273], ["Al", 0.9605, 0.8199, 0.012], ["O", 0.4746, 0.5905, 0.1868], ["O", 0.884, 0.7788, 0.2705], ["O", 0.0262, 0.9036, 0.1132], ["O", 0.459, 0.6172, 0.9352], ["Ti", 0.7249, 0.7986, 0.3307], ["Ti", 0.0769, 0.941, 0.5127], ["O", 0.3542, 0.9611, 0.8073], ["O", 0.4067, 0.4213, 0.0493], ["O", 0.1665, 0.3267, 0.4173], ["O", 0.5784, 0.8245, 0.4123], ["O", 0.2995, 0.6971, 0.0959], ["O", 0.8036, 0.8182, 0.4636], ["O", 0.0928, 0.317, 0.1332], ["Ti", 0.6325, 0.5896, 0.1726], ["O", 0.3152, 0.2187, 0.0541], ["O", 0.7527, 0.4172, 0.4131], ["O", 0.0084, 0.8027, 0.5585], ["O", 0.9645, 0.5556, 0.8921], ["O", 0.8996, 0.6879, 0.0622], ["O", 0.1098, 0.8942, 0.3661], ["Ti", 0.3307, 0.3541, 0.4101], ["Ti", 0.1841, 0.7861, 0.123], ["O", 0.5648, 0.4457, 0.5959], ["O", 0.5678, 0.0273, 0.0467], ["Ti", 0.3715, 0.4947, 0.9139], ["O", 0.0733, 0.4612, 0.7043], ["O", 0.6959, 0.6513, 0.2979], ["O", 0.1575, 0.0767, 0.458], ["O", 0.9649, 0.0432, 0.5498], ["Al", 0.6763, 0.1271, 0.4957], ["Ti", 0.4915, 0.9749, 0.9264], ["O", 0.4361, 0.8516, 0.9962], ["Al", 0.4513, 0.1521, 0.5459], ["O", 0.296, 0.7308, 0.6755], ["O", 0.9188, 0.5314, 0.2648], ["O", 0.8563, 0.3255, 0.205], ["O", 0.2462, 0.9061, 0.1954], ["O", 0.3714, 0.2179, 0.4416], ["O", 0.5145, 0.0319, 0.2771], ["O", 0.9523, 0.1138, 0.7709], ["O", 0.0867, 0.7108, 0.2136], ["O", 0.7356, 0.5175, 0.0623], ["Ti", 0.9272, 0.4991, 0.7368], ["Ti", 0.8231, 0.7516, 0.5974], ["Ti", 0.1385, 0.7342, 0.6249], ["Ti", 0.2402, 0.995, 0.3226], ["O", 0.4385, 0.1323, 0.8904], ["O", 0.7504, 0.1183, 0.3722], ["Al", 0.4987, 0.9521, 0.4003], ["Ti", 0.9581, 0.2765, 0.0686], ["O", 0.9312, 0.0221, 0.298], ["Al", 0.5513, 0.7513, 0.5438], ["O", 0.1971, 0.1765, 0.7828], ["Ti", 0.2317, 0.2592, 0.1685], ["O", 0.2227, 0.5392, 0.9075], ["O", 0.08, 0.701, 0.7593], ["O", 0.6105, 0.7136, 0.0887], ["Al", 0.4481, 0.4423, 0.1992], ["Ti", 0.3389, 0.1251, 0.7666], ["O", 0.1736, 0.6014, 0.5551], ["Ti", 0.4971, 0.3706, 0.7182], ["O", 0.934, 0.143, 0.1188], ["O", 0.8889, 0.3392, 0.7343], ["O", 0.6783, 0.7183, 0.613], ["O", 0.4041, 0.5134, 0.7379], ["O", 0.2231, 0.1337, 0.2548], ["O", 0.4755, 0.4252, 0.3716], ["O", 0.3545, 0.0553, 0.6215], ["Ti", 0.6033, 0.396, 0.4592], ["O", 0.3523, 0.9435, 0.4087], ["O", 0.9951, 0.4551, 0.4713], ["O", 0.2978, 0.44, 0.541], ["Ti", 0.4541, 0.7097, 0.0551], ["Ti", 0.8918, 0.4106, 0.3495], ["Al", 0.9475, 0.6593, 0.2056], ["O", 0.6018, 0.4168, 0.1946], ["O", 0.6282, 0.3209, 0.7817], ["O", 0.8836, 0.6091, 0.6434], ["Ti", 0.6916, 0.3182, 0.1064], ["O", 0.0756, 0.2716, 0.6043], ["O", 0.5782, 0.2746, 0.0239], ["O", 0.8253, 0.8807, 0.7031], ["O", 0.5509, 0.0455, 0.5046], ["Ti", 0.0778, 0.2091, 0.4645]]}, "structure_after_r2scan": {"lattice_angstrom": [[11.604, 0.043, -0.074], [0.043, 11.665, 0.343], [-0.074, 0.343, 12.22]], "sites_fractional": [["O", 0.5903, 0.2522, 0.513], ["O", 0.7783, 0.4911, 0.8439], ["O", 0.3299, 0.3679, 0.244], ["O", 0.9542, 0.2446, 0.3742], ["Ti", 0.3469, 0.8994, 0.6666], ["O", 0.4465, 0.6472, 0.5269], ["O", 0.4812, 0.8561, 0.6231], ["Ti", 0.6221, 0.0337, 0.1779], ["Ti", 0.7667, 0.337, 0.8471], ["Ti", 0.9882, 0.888, 0.263], ["O", 0.7434, 0.7065, 0.8807], ["Al", 0.4376, 0.2622, 0.9737], ["Ti", 0.8555, 0.1602, 0.2727], ["O", 0.6137, 0.9308, 0.8424], ["Ti", 0.7493, 0.856, 0.8374], ["O", 0.7126, 0.1667, 0.1748], ["Ti", 0.1019, 0.6417, 0.901], ["Ti", 0.8118, 0.5925, 0.9625], ["Ti", 0.0482, 0.2501, 0.7762], ["Ti", 0.1163, 0.4284, 0.5513], ["O", 0.1875, 0.897, 0.6053], ["O", 0.4335, 0.2389, 0.6699], ["O", 0.0239, 0.2713, 0.9157], ["O", 0.756, 0.1103, 0.6222], ["Ti", 0.3369, 0.5866, 0.6075], ["Ti", 0.8819, 0.0388, 0.6662], ["O", 0.0946, 0.775, 0.9777], ["O", 0.413, 0.3504, 0.8517], ["O", 0.8096, 0.3065, 0.9927], ["O", 0.8571, 0.9032, 0.9282], ["O", 0.702, 0.9078, 0.2307], ["Al", 0.9553, 0.831, 0.0144], ["O", 0.4674, 0.5878, 0.174], ["O", 0.882, 0.7708, 0.2703], ["O", 0.0172, 0.9068, 0.1182], ["O", 0.4573, 0.6246, 0.9236], ["Ti", 0.7219, 0.791, 0.3341], ["Ti", 0.0762, 0.9416, 0.5056], ["O", 0.355, 0.96, 0.8031], ["O", 0.399, 0.4212, 0.0324], ["O", 0.1659, 0.3312, 0.4169], ["O", 0.5804, 0.8272, 0.417], ["O", 0.2907, 0.6909, 0.0825], ["O", 0.8057, 0.8024, 0.4619], ["O", 0.1023, 0.3233, 0.1238], ["Ti", 0.6306, 0.5862, 0.1719], ["O", 0.3286, 0.2105, 0.0613], ["O", 0.7534, 0.4167, 0.4099], ["O", 0.0027, 0.8056, 0.5636], ["O", 0.9678, 0.5544, 0.9015], ["O", 0.8985, 0.6915, 0.0617], ["O", 0.1118, 0.885, 0.367], ["Ti", 0.3333, 0.3629, 0.4067], ["Ti", 0.1841, 0.7885, 0.1213], ["O", 0.5788, 0.4517, 0.6076], ["O", 0.5701, 0.024, 0.0405], ["Ti", 0.3714, 0.5008, 0.8958], ["O", 0.0705, 0.4332, 0.7134], ["O", 0.6835, 0.6476, 0.2967], ["O", 0.1611, 0.0722, 0.4468], ["O", 0.9722, 0.0518, 0.5463], ["Al", 0.6793, 0.1309, 0.4989], ["Ti", 0.4909, 0.9759, 0.9235], ["O", 0.4271, 0.8548, 0.9972], ["Al", 0.4545, 0.1575, 0.5478], ["O", 0.294, 0.7287, 0.6752], ["O", 0.9187, 0.5259, 0.2567], ["O", 0.8538, 0.3212, 0.2056], ["O", 0.2498, 0.9008, 0.1966], ["O", 0.3718, 0.2232, 0.4422], ["O", 0.5095, 0.0361, 0.2721], ["O", 0.9606, 0.1176, 0.7627], ["O", 0.0896, 0.7071, 0.2111], ["O", 0.7355, 0.5115, 0.0685], ["Ti", 0.9312, 0.4955, 0.7526], ["Ti", 0.8254, 0.7504, 0.6014], ["Ti", 0.1332, 0.7341, 0.6352], ["Ti", 0.2412, 0.9866, 0.3188], ["O", 0.4366, 0.1327, 0.8877], ["O", 0.7533, 0.1309, 0.3796], ["Al", 0.5011, 0.9588, 0.3987], ["Ti", 0.9648, 0.2736, 0.0682], ["O", 0.9262, 0.0131, 0.3079], ["Al", 0.5497, 0.7535, 0.5473], ["O", 0.2011, 0.1865, 0.7806], ["Ti", 0.2409, 0.2577, 0.1655], ["O", 0.2206, 0.5457, 0.8967], ["O", 0.0736, 0.7073, 0.7697], ["O", 0.6103, 0.7099, 0.0812], ["Al", 0.4407, 0.4397, 0.1695], ["Ti", 0.3398, 0.1269, 0.7619], ["O", 0.1603, 0.5996, 0.5726], ["Ti", 0.5012, 0.3697, 0.7187], ["O", 0.9455, 0.1412, 0.1294], ["O", 0.8803, 0.338, 0.7449], ["O", 0.6781, 0.7172, 0.6192], ["O", 0.4036, 0.5151, 0.7314], ["O", 0.2226, 0.1312, 0.2521], ["O", 0.4782, 0.4345, 0.3955], ["O", 0.354, 0.0595, 0.6202], ["Ti", 0.6079, 0.4041, 0.4737], ["O", 0.3536, 0.9378, 0.4091], ["O", 0.9922, 0.4547, 0.4682], ["O", 0.2912, 0.4437, 0.5365], ["Ti", 0.4493, 0.7057, 0.0446], ["Ti", 0.8934, 0.407, 0.3493], ["Al", 0.9474, 0.6584, 0.2016], ["O", 0.5918, 0.4103, 0.1923], ["O", 0.6283, 0.3088, 0.7897], ["O", 0.8897, 0.6057, 0.6545], ["Ti", 0.693, 0.3189, 0.1102], ["O", 0.075, 0.2675, 0.5976], ["O", 0.5815, 0.2776, 0.0223], ["O", 0.829, 0.8805, 0.7013], ["O", 0.5512, 0.049, 0.4995], ["Ti", 0.0811, 0.2061, 0.4636]]}, "run_times": ["r²SCAN and HSE06 on the channel's crystal in our DFT code (8 atoms): 8 s on 16 vCPUs (Intel Xeon).", "melt and quench of the insulator on the channel with PET-MAD, 10 runs (267 atoms): 1,527 to 2,551 s each on 16 vCPUs (AMD EPYC).", "r²SCAN relaxation of the stack in our DFT code, 10 runs (363 atoms): 159 to 641 s each on 16 vCPUs (AMD EPYC, Intel Xeon).", "melt, quench and vibrations of the glass with PET-MAD, on its energy's gradient, 6 runs (116 atoms): 3,878 to 4,154 s each on 4 vCPUs (AMD EPYC).", "r²SCAN relaxation of the glass in our DFT code, 6 runs (116 atoms): 166 to 371 s each on 16 vCPUs (AMD EPYC).", "levels of the glass in our DFT code, once with HSE06 and twice with dielectric-dependent PBE0, 6 runs (116 atoms): 384 to 989 s each on 16 vCPUs (AMD EPYC, Intel Xeon)."]}